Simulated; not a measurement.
{"step": "Al(CH3CH(CH2)CH3)2(Cp)* → Al(CH3CH(CH2)CH3)2* + (Cp)*", "abbreviations": {"CH3CH(CH2)CH3": "isobutyl, C4H9", "Cp": "cyclopentadienyl, C5H5"}, "face": "D0₂₃-ZrAl₃(110)", "about": "Part of a network of reactions for the thermal atomic layer deposition of ZrAl3 on itself. The slab was cut from the crystal at rev-vdW-DF2's lattice (a = 4.007, c = 17.296 Å), and is 8.6 Å thick, with its lowest 57% of atoms held and Al outermost. In rev-vdW-DF2 it had the lowest surface energy of 26 endings of 5 low-index faces that aren't polar, each in its smallest cell, at chemical potentials midway between those of the film's equilibria with its two neighbouring solids. In rev-vdW-DF2's tests of this slab with Cl, CO and an adatom, a finer k-mesh than the energies' moved an energy of adsorption by up to 0.03 eV (1.9%), a wider cell (where the site was the same) by 0.01 eV (0.7%), and more held layers by 0.05 eV (3.6%), where the percentages are of those energies' mean size. The film is taken to be this form of the crystal, though it may grow in another, or be amorphous.", "method": "Plane-wave PAW DFT in our DFT code. rev-vdW-DF2 made the structures and vibrations, from starts that learned potentials proposed, and r²SCAN+rVV10, optB88-vdW and RPBE are single points on those structures. optB88-vdW is close kin to rev-vdW-DF2, so their agreement shows little, and RPBE has no dispersion, so it binds large fragments too weakly. A star marks what is adsorbed. Each fragment is alone in its cell on a clean face, where a film that grows is crowded and rough. Energies are electronic, with no zero-point energy unless they say so. The slab is Al110Zr30, with its lowest 80 atoms held, in a cell of 2.45 nm² by 27.5 Å, with a dipole correction. Its k-mesh is 2×2 shifted for structures and 2×2 shifted for energies, which are extrapolated from a Gaussian smearing of 0.2 eV. Each energy had a search for lower electronic states. rev-vdW-DF2's also tested for a magnet, and the other methods have spin only where it found one. Wavenumbers are with the slab held still, so by the reduced mass the stretch of a bond to one of its atoms is too low, by up to about half where that atom is much the lighter. Reactants and products are each at their lowest found, and apart, from runs that aren't among those timed here. Free molecules and solids were relaxed in rev-vdW-DF2 too, in cells and meshes of their own, and each method has one cutoff for them and the slab. Atoms count as bonded within 1.22 times the sum of their covalent radii plus 0.1 Å, and hollows of different stacking aren't told apart.", "search": "The learned potential PET-MAD began 32 scans, and refined the lowest, which it also tried at 24 other places. Another learned potential climbed from 32 copies of the lowest tops. A second search began from a low pose of Al(CH3CH(CH2)CH3)2(Cp)* that DFT had relaxed. DFT tried 4 of the lowest paths, and a lower one may exist. Moves between sites and conformers are taken to be faster than the step. One calculator jumped between all these structures, which is the likely cause of any warning on its trajectory's energy.", "known_errors": ["Against 15 barriers of small molecules on Ru, Rh, Ir and NiAl, derived from measurements (three are those of functionals that match molecular beams, one of them RPBE), the mean absolute error was 0.41 eV (46% of the mean size) in rev-vdW-DF2, 0.50 (55%) in r²SCAN+rVV10, 0.35 (39%) in optB88-vdW and 0.16 (18%) in RPBE. On average rev-vdW-DF2 put the 7 from the gas 0.56 eV (77%) too low, the 5 splittings on the surface 0.29 eV (31%) too low and the 3 recombinations 0.28 eV (22%) too high. In rev-vdW-DF2, 29 differences between them of over 0.2 eV (0.87 on average) were 58% off, and 86% had the right sign. So rev-vdW-DF2 missed our pass mark (0.2 eV and 25%, with differences under 50% off and 85% right in sign). RPBE met it. Trends between faces are barely tested. No measured case had a halogen, a precursor or a large ligand, or was on Mo or a silicide.", "In all 26 whole reactions that were checked against tabulated enthalpies (of metal halides, carbonyls and RuO₄), all four methods put the way from the gaseous precursor to the film too far uphill, by a mean 1.6 to 1.9 eV a molecule (47% to 57% of the mean size). Their spread doesn't show this error, and how it's shared among the steps is unknown.", "A random 162 steps were searched again on PET-MAD alone, about three times as hard and from another seed. In rev-vdW-DF2 its top was over 0.1 eV lower (about 14% of a typical barrier) in 24, and that much higher in 11. Only 10 of the lower ones were converged saddles that lead to the products, and those were at most 0.5 eV lower.", "As a test of the program alone, VASP made r²SCAN+rVV10 single points on the same structures for 1099 steps of smaller fragments without spin. Its barriers differed from our DFT code's by a mean 0.004 eV (0.6% of their mean size), and by at most 0.03."], "outcome": "On the lowest proposed path DFT found no saddle, and its start relaxed straight to the products. The top is no stationary point: DFT relaxed it with its reacting coordinates held where PET-MAD's path was highest, and with springs on any other bond within the adsorbate that was about to part.", "top_above_the_reactants_eV": {"r²SCAN+rVV10": 0.19, "optB88-vdW": 0.14, "RPBE": 0.02}, "top_above_the_free_molecule_eV": {"r²SCAN+rVV10": -1.15, "optB88-vdW": -1.28, "RPBE": 0.59, "signs": "differ, but only by RPBE's"}, "reaction_energy_eV": {"rev-vdW-DF2": -0.59, "r²SCAN+rVV10": -0.67, "optB88-vdW": -0.54, "RPBE": -0.92, "range": "0.38 eV, 56% of their mean size (0.13 eV without RPBE)", "signs": "agree"}, "rates": {"about": "By transition-state theory, at kT/h over the highest in free energy of the top and the two sides, with no tunnelling, diffusion or count of equivalent paths. Where two fragments meet, a constant is per site, and is to be multiplied by both coverages. The adsorbate's atoms vibrate harmonically on a rigid slab, with imaginary modes and those under 50 cm⁻¹ raised to that, which understates the entropy of what is loosely bound.", "°C": [200, 300, 400], "forward": {"rev-vdW-DF2_zero_point_change_to_the_top_eV": -0.01, "rev-vdW-DF2_prefactor_over_the_top_at_300_°C_per_s": "2.7e+12", "log10_rate_constant_per_s": {"rev-vdW-DF2": [10.4, 10.8, 11.0], "r²SCAN+rVV10": [10.4, 10.8, 11.0], "optB88-vdW": [11.0, 11.3, 11.5], "RPBE": [12.3, 12.3, 12.3], "range": [1.9, 1.5, 1.3], "range_without_RPBE": [0.6, 0.5, 0.5]}}, "backward": {"rev-vdW-DF2_zero_point_change_to_the_top_eV": 0.0, "rev-vdW-DF2_prefactor_over_the_top_at_300_°C_per_s": "1.4e+12", "log10_rate_constant_per_s": {"rev-vdW-DF2": [3.8, 5.3, 6.3], "r²SCAN+rVV10": [2.9, 4.5, 5.7], "optB88-vdW": [5.0, 6.2, 7.1], "RPBE": [2.1, 3.9, 5.1], "range": [2.9, 2.3, 2.0], "range_without_RPBE": [2.1, 1.7, 1.4]}}, "from_the_gas": {"about": "Of an ideal gas that is trapped at every collision, and then either leaves or takes this step, on 15 sites a nm².", "collisions_per_site_and_s_at_10_Pa": [5600.0, 5100.0, 4700.0], "log10_chance_per_collision": {"rev-vdW-DF2": [0.0, 0.0, 0.0], "r²SCAN+rVV10": [0.0, 0.0, 0.0], "optB88-vdW": [0.0, 0.0, 0.0], "RPBE": [-13.1, -11.9, -11.0], "range": [13.1, 11.9, 11.0], "range_without_RPBE": [0.0, 0.0, 0.0]}}}, "in_rev-vdW-DF2": {"apart": {"Al(CH3CH(CH2)CH3)2(Cp)*": "Al to 2 Al and 1 Zr; C to 1 Al (×2)", "Al(CH3CH(CH2)CH3)2*": "Al to 3 Al and 1 Zr; C to 1 Al", "(Cp)*": "C to 1 Al (×2)"}, "along_the_path": {"top": {"eV_against_the_top_on_the_structures_mesh": 0.0, "parting_Al1–C34_Å": 2.55, "bonded": "Al to 2 Al; C to 1 Al (×2)"}, "after": {"eV_against_the_top_on_the_structures_mesh": -0.74, "parting_Al1–C34_Å": 4.75, "bonded": "Al to 3 Al and 1 Zr; C to 1 Al (×2)"}}, "at_the_top": {"bonds_to_the_slab_Å": {"Al1–Al(s)": [2.72, 2.92], "C28–Al(s)": [2.28], "C30–Al(s)": [2.34]}, "own_bonds_Å": {"Al1–C2": 2.02, "C2–C5": 1.54, "C5–C7": 1.53, "C5–C11": 1.53, "Al1–C15": 2.01, "C15–C18": 1.53, "C18–C20": 1.53, "C18–C24": 1.53, "C28–C30": 1.46, "C30–C32": 1.41, "Al1–C34": 2.55, "C32–C34": 1.43, "C28–C36": 1.42, "C34–C36": 1.42}, "bader_charge_e": -0.77, "bader_charges_e": {"Al1": 1.54, "C2": -0.67, "C5": 0.08, "C7": 0.02, "C11": 0.02, "C15": -0.64, "C18": 0.08, "C20": 0.01, "C24": 0.02, "C28": -0.38, "C30": -0.33, "C32": -0.08, "C34": -0.21, "C36": -0.04}, "work_function_eV": {"clean": 4.21, "with_it": 4.0}, "largest_move_of_a_slab_atom_Å": 0.11, "wavenumbers_cm-1": "45i 37 47 54 61 66 73 81 86 96 102 116 120 133 154 180 194 203 240 242 244 271 274 308 337 372 380 407 412 558 570 581 593 609 652 695 713 746 803 806 811 823 844 890 893 898 928 932 941 942 969 987 994 1002 1032 1046 1051 1054 1092 1141 1144 1153 1156 1183 1190 1227 1284 1290 1305 1305 1328 1337 1342 1343 1360 1361 1377 1385 1397 1419 1427 1430 1433 1435 1444 1446 1449 1450 2803 2836 2849 2865 2913 2914 2917 2923 2927 2940 2975 2979 2982 2985 2985 2986 2989 2993 3039 3077 3098 3129 3136", "structure_Å": "Al1 0.00 0.00 2.12; C2 -1.48 1.16 2.86; H3 -2.45 0.83 2.46; H4 -1.49 0.85 3.93; C5 -1.42 2.69 2.80; H6 -1.44 3.00 1.73; C7 -0.14 3.27 3.41; H8 0.00 2.92 4.45; H9 0.75 2.97 2.83; H10 -0.16 4.37 3.42; C11 -2.65 3.32 3.47; H12 -3.58 2.93 3.02; H13 -2.65 4.41 3.36; H14 -2.68 3.08 4.54; C15 1.63 0.05 3.30; H16 1.86 1.14 3.32; H17 1.29 -0.19 4.32; C18 2.92 -0.71 2.99; H19 3.20 -0.51 1.93; C20 2.73 -2.22 3.15; H21 1.98 -2.60 2.45; H22 2.41 -2.46 4.18; H23 3.67 -2.77 2.96; C24 4.10 -0.22 3.84; H25 3.90 -0.38 4.92; H26 5.03 -0.75 3.58; H27 4.27 0.86 3.70; C28 -3.07 -3.28 2.22; H29 -4.10 -3.62 2.32; C30 -1.92 -4.18 2.20; H31 -1.99 -5.27 2.17; C32 -0.80 -3.45 2.63; H33 0.21 -3.85 2.77; C34 -1.20 -2.11 2.91; H35 -0.63 -1.46 3.59; C36 -2.60 -2.03 2.71; H37 -3.22 -1.16 2.90; Al(s) 1.15 -0.58 -0.27; Al(s) -1.28 0.93 -0.34; Al(s) -3.55 -2.69 0.07; Al(s) -1.01 -4.25 0.05"}}, "notes": ["Whatever has over nine atoms other than H is in a wider cell than the rest. Each energy is taken against its own cell's clean slab.", "Another path has a saddle in rev-vdW-DF2, at +0.21 eV from this top.", "In RPBE the reactant lies above the free molecule at this structure, so that method's rates here mean little.", "No barrier was sought between the gas and its adsorbed state."], "run_times": ["a search for a fragment's poses with the learned potential PET-MAD (177 atoms): 2,653 s on 16 vCPUs (AMD EPYC).", "a search for a step's saddles with the learned potential PET-MAD, 2 runs (177 atoms): 2,694 to 3,605 s each on 16 vCPUs (AMD EPYC).", "rev-vdW-DF2 search for a saddle and its ends in our DFT code, with the learned potential PET-MAD choosing the steps, 4 runs (177 atoms): 733 to 3,122 s each on 16 vCPUs (AMD EPYC, Intel Xeon).", "rev-vdW-DF2 relaxation of a slab in our DFT code (140 atoms): 65 s on 16 vCPUs (AMD EPYC).", "rev-vdW-DF2 single point on a slab in our DFT code, with a search for lower electronic states, 3 runs (140 to 177 atoms): 54 to 557 s each on 16 vCPUs (AMD EPYC, Intel Xeon).", "r²SCAN+rVV10 single point on a slab in our DFT code, with a search for lower electronic states, 2 runs (140 to 177 atoms): 318 to 352 s each on 16 vCPUs (Intel Xeon).", "optB88-vdW single point on a slab in our DFT code, with a search for lower electronic states, 2 runs (140 to 177 atoms): 87 to 136 s each on 16 vCPUs (Intel Xeon).", "RPBE single point on a slab in our DFT code, with a search for lower electronic states, 2 runs (140 to 177 atoms): 33 to 177 s each on 16 vCPUs (AMD EPYC, Intel Xeon).", "searches for saddles and their ends with a learned potential, and not DFT (177 atoms): 52 s on one shared H100.", "rev-vdW-DF2 relaxation of a held top in our DFT code, with the learned potential PET-MAD choosing the steps (177 atoms): 132 s on 16 vCPUs (AMD EPYC).", "rev-vdW-DF2 force constants of an adsorbate by finite differences in our DFT code, 7 runs (177 atoms): 886 to 3,237 s each on 16 vCPUs (AMD EPYC, Intel Xeon)."]}